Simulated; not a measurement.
{"formula": "CdSiAs2", "space_group": "I-42d", "property": "a U for most anions' p and metals' d shells, and the gap", "method": {"name": "ACBN0, starting from the crystal as relaxed in r²SCAN", "program": "Octopus 16.4; Quantum ESPRESSO 7.5", "run_in": "PBEsol+U by ACBN0", "as_run": ["Octopus calculated a U, less its J, for each shell below, from its own orbitals and occupations by ACBN0, self-consistently in PBEsol, without spin or spin–orbit coupling and with no atom moved."], "by_quantity": ["band gap: PBEsol with ACBN0's U's"], "in_general": "ACBN0 gives most anions' p shells and most metals' filled or filling d shells a U, from their Hartree–Fock energy, self-consistently in PBEsol without spin–orbit coupling. Its orbitals aren't orthogonalised, which can change gaps by 1 eV. A magnet starts from its ground state's order, and its orbitals' states aren't searched. On 67 crystals, four magnetic, our tests missed measured gaps by 0.5 eV on average, and by up to 2.4. Octopus calculates the U's and the bands, and Quantum ESPRESSO checks the gap with the same U's. Our own scripts read the gaps from them."}, "notes": ["Octopus calculated a U, less its J, for each shell below, from its own orbitals and occupations by ACBN0, self-consistently in PBEsol, without spin or spin–orbit coupling and with no atom moved.", "Hubbard U: Cd 4d 14.40 and As 4p 3.11 eV. No other shell gets one. A state counts towards a U by its share on that shell, so the U is smaller, often by half, where the shell's band mixes with another.", "The band edges were sought on the k-mesh, and at the ground state's own edges and nearest valleys."], "structure": {"cell": {"a": 5.918, "c": 10.937}, "sites": [["Cd", "4a", 0, 0, 0], ["Si", "4b", 0, 0, 0.5], ["As", "8d", 0.2905, 0.25, 0.125]], "relaxed_in": "r²SCAN", "starting_structure": "a calculated one from the Materials Project"}, "values": {"band_gap_by_ACBN0_in_eV": 1.2, "mean_U_of_the_most_electronegative_anion's_p_shell_by_ACBN0_in_eV": 3.1}, "notes_on_the_results": {"notes": ["Band gap: those U's give 1.20 eV (Quantum ESPRESSO, which checks it, gives 1.22 eV). It is direct. In plain PBEsol, on the same structure, the gap is 0.53 eV."]}, "run_times": {"this_calculation": ["Octopus, PBEsol ACBN0 self-consistent DFT+U ground state with a second run without U (8 atoms, 32 k-points, 42×36×42 real-space grid): 11 min on 16 vCPUs (Intel Xeon)."]}}